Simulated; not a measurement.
{"defect": "Ge in place of Si", "place": "0.7 Å into the amorphous SiO₂ from interface 2, monoclinic HfO₂(001) over amorphous SiO₂", "stack": "monoclinic HfO₂(001) on amorphous SiO₂", "series": ["Ge on the Si site of amorphous SiO₂ in a stack of monoclinic HfO₂(001) on amorphous SiO₂, by its depth at interface 2, monoclinic HfO₂(001) over amorphous SiO₂"], "model": "The clean cell has 267 atoms and is 11.5 × 11.6 Å in the plane. It repeats 13 Å of monoclinic HfO₂ and 14 Å of amorphous SiO₂, with no vacuum. The periodic stack has 13 Å of monoclinic HfO₂(001), at its own lattice, and 14 Å of amorphous SiO₂, with two abrupt interfaces and no hydrogen. The glass was melted and quenched between the crystal's faces, with springs to keep the crystal whole, on the learned potential NEP89, and then annealed on the learned potential PET-MAD, while a restraint kept the layers from polarising along the normal. This one was chosen from 8 that r²SCAN relaxed, by their energies, gaps, built-in fields and odd coordinations. r²SCAN aged it by keeping whichever of 377 local disturbances lowered it, and relaxed its atoms and its period. It is one model of many possible local structures.", "method": "Plane-wave PAW DFT in our DFT code, with waves that fade out about a cutoff of 510 eV and end at 561, the one k-point (¼, ¼, ¼) and 0.01 eV of Gaussian smearing. The meta-GGA r²SCAN and the screened hybrid HSE06 each relaxed all the atoms, at a fixed lattice. The learned potential PET-MAD, which knows no charge, relaxed 48 starts near this site and proposed 8 forms. Rough neutral single points, and then the relaxed states' orbitals, suggested which charges could be stable with the Fermi level between about -0.6 and 6.9 eV on HSE06's scale below. No charge past ±4 was tried, nor past ±2 in a cell that differs from the clean one only by an O atom or an added H. r²SCAN relaxed the likeliest forms, and some that were built by rule, with the charge +2, +1, 0, −1 or −2. In each charge that it held, it also relaxed any new form among the lowest two that another learned potential found from those forms and 32 or more distortions. That search had two rounds, whose starts and forms are counted together, repeats included. The second had more and other distortions, and handed up to twice as many forms to r²SCAN. HSE06 relaxed the lowest of them and further starts, with the charge 0, −1 or −2. Each charge's lowest state was then solved again, in every functional, with a free spin and a search for lower electronic states. A charge counts only if it stays at the defect. Its periodic images are removed by this study's own solution of Komsa and Pasquarello's model, with a Gaussian charge and a fitted dipole between layers of calculated permittivity, lined up at the far atoms. As a check, HSE06 relaxed each state again in a cell of twice the area, without that search. A layer's band edges are calculated apart, in the same functional on a k-mesh, and lined up by the potential at its inner atoms. They are the bulk material's, and lack a thin layer's confinement, though a monolayer's are those of the lone sheet. A crystal's have r²SCAN's shift from spin–orbit coupling, which nothing else has, and a glass's lie in the tails of its bands. No energy has vibrations or temperature.", "known_errors": "Against 10 measured levels of dangling bonds at Si and SiC under SiO₂, HSE06 was 0.58 eV off on average (28% of the gap). That failed our check, as it did no better between like cases than predicting no change. On Si its +1/0 levels were on average 0.31 eV too low (28%), and its 0/−1 levels 0.13 eV too high (12%). On SiC those of a C adatom over a second-layer C, which may not be the measured centre, were 2.01 eV too high (62%). Against 46 measured levels of main-group defects in bulk crystals, placed in the middle of such stacks' channels, HSE06 gave a value for 43, and was 0.13 eV off on average (7% of the gap). That missed our marks, but beat predicting no change between like cases. Against 24 measured levels of transition metals placed likewise, HSE06 was 0.18 eV off on average (13% of the gap). That passed our check. Against 9 measured levels in insulators, which are less surely assigned, HSE06 gave a value for 7, and was 0.54 eV off on average (8% of the insulator's calculated gap), mostly too low. That missed our marks, but beat predicting no change between like cases. Against 36 measured valence offsets at insulators, HSE06 was 0.73 eV off on average (36% of their size), mostly too low. That missed our marks, but beat predicting no change between like cases. HSE06's isotropic hyperfine couplings were a median of 22% from 9 measured ones. That missed our marks, but beat predicting no change between like cases. This stack's HSE06 barrier for holes from monoclinic HfO₂ into amorphous SiO₂, as a mean over its interfaces, is 0.44 eV (43%) under the median of 2 laboratories' measurements. A 4×4 k-mesh moved r²SCAN's formation energies of seven defects by up to 0.03 eV (about 1%) in a stack on Si that is 12 Å wide, and a Si vacancy's by 0.18 eV (about 5%) in one of 11 Å. The search for forms had one round unless the method says two, and it can miss a lower one, above all in a glass. After one round, a harder search put some charge over 0.1 eV lower in r²SCAN in 18 of 70 random defects, by 0.55 eV on average (19% of those formation energies) and up to 1.3. After two, a third round did so in 8 of 50 others, by 0.47 eV on average (23% of those formation energies) and up to 1.0. A state with fewer than two unpaired electrons had our DFT code's light search for lower electronic states, and its standard one lowered none of 180 such states. In 139 defects, VASP's r²SCAN levels on the same structures differed by 0.02 eV on average (0.8% of the first layer's HSE06 gap).", "notes": ["In HSE06 these atoms have left their sites in the clean stack, by up to 2.7 Å: in charge −1 and −2, Ge268. The energies and levels of such a charge include that rearrangement.", "The defect may have further levels in its own layer's wider gap, since a charge whose orbital lies in the bands of monoclinic HfO₂ can't be kept on it here.", "In charge −2 it lies 1.8 Å into the amorphous SiO₂ from interface 2, monoclinic HfO₂(001) over amorphous SiO₂."], "conventions": "Edges, levels and orbitals count from each functional's own valence edge of monoclinic HfO₂, where that layer comes nearest to the defect. A formation energy has the Fermi level there, and exchanges atoms with Ge and Si. A solid element has its r²SCAN structure, a dense k-mesh, and no spin unless it's Cr, Mn, Fe, Co or Ni. Atoms keep their numbers in the clean stack. The near atoms' places count from the defect's centre, with z across the layers. Each is at its periodic image nearest that, so a bond may cross the cell's edge. An IAO charge is an atom's charge in our DFT code's intrinsic atomic orbitals. A distortion includes any shift of whole layers against each other, which so small a cell can exaggerate.", "the_site_in_the_clean_stack_in_HSE06": {"atoms": [{"atom": "Si187", "bonds_angstrom": ["O 1.616", "O 1.623", "O 1.664", "O 1.667"], "bond_angles_degrees": [98.3, 106.0, 107.9, 113.2, 114.5, 116.1], "iao_charge": 1.75}]}, "band_edges_eV": {"HSE06": {"monoclinic HfO₂": {"valence": 0.0, "conduction": 5.68}, "amorphous SiO₂": {"valence": -0.61, "conduction": 6.86}}, "HISS": {"monoclinic HfO₂": {"valence": 0.0, "conduction": 6.51}, "amorphous SiO₂": {"valence": -0.67, "conduction": 7.87}}, "TASK": {"monoclinic HfO₂": {"valence": 0.0, "conduction": 5.51}, "amorphous SiO₂": {"valence": -0.54, "conduction": 7.95}}, "r²SCAN": {"monoclinic HfO₂": {"valence": 0.0, "conduction": 4.58}, "amorphous SiO₂": {"valence": -0.5, "conduction": 5.86}}, "G₀W₀ from HSE06, in the bulk crystal, on HSE06's scale, with no like correction to the defect's levels": {"known_error": "G₀W₀'s edges aren't shown to be better than the hybrids'. It has no vertex terms or vibrations, its gap of Si is 1.41 eV, or 26% over the 1.12 measured at room temperature, and a start from r²SCAN made seven crystals' gaps 6 to 15% narrower.", "monoclinic HfO₂": {"valence": -0.84, "conduction": 5.76}}}, "lowest held charges as the Fermi level rises through the gap of monoclinic HfO₂": {"HSE06": ["0", "−2"], "HISS": ["0", "−2"], "TASK": ["0", "−2"], "r²SCAN": ["0", "−2"]}, "charge_transition_levels": [{"charges": "0/−1", "eV": {"HSE06": 4.55, "HISS": 5.32, "TASK": 3.55, "r²SCAN": 3.63}, "against monoclinic HfO₂": {"in the gap": ["HSE06", "HISS", "TASK", "r²SCAN"]}, "in_HSE06": {"both_charges_can_be_the_lowest": false, "mass_weighted_distortion_angstrom_root_u": 24.2, "note": "The two charges differ in their bonds, so the distortion and any relaxation energy include that rebonding, which may have a barrier.", "from the edges of monoclinic HfO₂, eV": {"over_valence": 4.55, "under_conduction": 1.13}, "from the edges of amorphous SiO₂, eV": {"over_valence": 5.16, "under_conduction": 2.31}, "at the fixed atoms of charge −1": {"vertical_level_eV": 0.25, "relaxation_energy_eV": 4.3}, "eV in a cell of twice the area": 4.59}}, {"charges": "0/−2", "eV": {"HSE06": 3.65, "HISS": 4.38, "TASK": 2.96, "r²SCAN": 2.81}, "against monoclinic HfO₂": {"in the gap": ["HSE06", "HISS", "TASK", "r²SCAN"]}, "in_HSE06": {"both_charges_can_be_the_lowest": true, "mass_weighted_distortion_angstrom_root_u": 25.0, "note": "The two charges differ in their bonds, so the distortion and any relaxation energy include that rebonding, which may have a barrier.", "from the edges of monoclinic HfO₂, eV": {"over_valence": 3.65, "under_conduction": 2.03}, "from the edges of amorphous SiO₂, eV": {"over_valence": 4.26, "under_conduction": 3.21}, "eV in a cell of twice the area": 3.67}}, {"charges": "−1/−2", "eV": {"HSE06": 2.75, "HISS": 3.45, "TASK": 2.36, "r²SCAN": 1.99}, "against monoclinic HfO₂": {"in the gap": ["HSE06", "HISS", "TASK", "r²SCAN"]}, "in_HSE06": {"both_charges_can_be_the_lowest": false, "mass_weighted_distortion_angstrom_root_u": 3.7, "from the edges of monoclinic HfO₂, eV": {"over_valence": 2.75, "under_conduction": 2.93}, "from the edges of amorphous SiO₂, eV": {"over_valence": 3.36, "under_conduction": 4.11}, "at the fixed atoms of charge −1": {"vertical_level_eV": 4.43, "relaxation_energy_eV": 1.68}, "at the fixed atoms of charge −2": {"vertical_level_eV": 1.28, "relaxation_energy_eV": 1.47}, "eV in a cell of twice the area": 2.74}}], "U = E(q+1) + E(q−1) − 2E(q), in eV, by q": {"−1": {"HSE06": -1.8, "HISS": -1.88, "TASK": -1.19, "r²SCAN": -1.64}}, "charge_states": [{"charge": "0", "formation_energy_eV": {"HSE06": 3.43, "HISS": 3.64, "r²SCAN": 3.48}, "in_HSE06": {"net_spin_moment_mu_B": 0, "atoms": [{"atom": "Ge268", "bonds_angstrom": {"O243": 1.729, "O216": 1.743, "O239": 1.79, "O212": 1.792}, "bond_angles_degrees": [93.4, 104.1, 109.1, 113.4, 115.2, 119.8], "iao_charge": 1.62}], "new_bonds_angstrom": {"O212–Ge268": 1.79, "O216–Ge268": 1.74, "O239–Ge268": 1.79, "O243–Ge268": 1.73}, "largest_move_of_a_host_atom_angstrom": {"within 5 Å": 0.21, "beyond": 0.06}, "included_correction_for_periodic_images_eV": 0.0, "near_atoms_angstrom": {"Ge268": [0.0, 0.0, 0.0], "O243": [0.56, -1.41, 0.83], "O216": [0.79, 0.33, -1.52], "O239": [-1.77, 0.02, -0.24], "O212": [-0.05, 1.26, 1.27], "O234": [2.31, 0.7, 0.41], "Si164": [2.03, 1.35, -1.07], "Hf5": [-2.06, 1.12, 1.91], "O128": [-1.63, -0.79, 2.47], "O134": [1.32, 2.78, -1.01], "Hf3": [2.75, -1.27, 1.39], "Si159": [-3.27, 0.55, -0.72], "Hf9": [-0.55, -2.58, 2.27], "Hf8": [1.88, 2.09, 2.09], "O195": [-1.21, -2.05, -2.89], "O251": [-2.31, 2.98, 0.75], "O207": [3.0, -2.47, -0.2]}}, "change of HSE06's formation energy in a cell of twice the area, eV": 0.0, "higher_forms_without_the_electronic_search": {"r²SCAN": [{"eV_higher": 0.84, "net_spin_moment_mu_B": 0, "new_bonds_angstrom": {"O143–Si164": 1.67, "O212–Ge268": 1.9, "O216–Ge268": 1.65, "O239–Ge268": 1.9, "O243–Ge268": 1.81}, "broken_bonds_angstrom": {"Si164–O216": 2.99}}, {"eV_higher": 2.34, "net_spin_moment_mu_B": 0, "new_bonds_angstrom": {"O207–Ge268": 1.72, "O216–Ge268": 1.74, "O234–Ge268": 1.91, "O243–Ge268": 1.75}, "broken_bonds_angstrom": {"Hf1–O258": 3.26, "Hf3–O207": 3.58, "Hf8–O234": 3.07}}]}}, {"charge": "−1", "formation_energy_eV": {"HSE06": 7.98, "HISS": 8.96, "r²SCAN": 7.12}, "in_HSE06": {"net_spin_moment_mu_B": 1, "atoms": [{"atom": "Ge268", "bonds_angstrom": {"O216": 1.76, "O243": 1.784, "O207": 1.822}, "bond_angles_degrees": [90.9, 105.8, 106.3], "iao_charge": 1.27}], "new_bonds_angstrom": {"O207–Ge268": 1.82, "O216–Ge268": 1.76, "O243–Ge268": 1.78}, "largest_move_of_a_host_atom_angstrom": {"within 5 Å": 1.13, "beyond": 0.62}, "hirshfeld_spins": {"Ge268": 0.61}, "hyperfine_couplings_MHz": [{"atom": "Ge268", "isotope": "Ge-73", "isotropic": -728.2, "principal_values": [-774.9, -705.0, -704.6]}, {"atom": "O216", "isotope": "O-17", "isotropic": -91.5, "principal_values": [-119.3, -78.0, -77.1]}, {"atom": "O207", "isotope": "O-17", "isotropic": -49.6, "principal_values": [-83.1, -33.1, -32.7]}, {"atom": "O243", "isotope": "O-17", "isotropic": -31.1, "principal_values": [-65.9, -13.9, -13.5]}], "localised_orbitals": [{"eV": 0.91, "spin": "up", "filling": 1.0, "share_on_the_near_atoms": 0.92, "largest_shares": {"Ge268": 0.49, "O207": 0.11, "O243": 0.1, "O216": 0.09}}, {"eV": 3.55, "spin": "down", "filling": 0.0, "share_on_the_near_atoms": 0.96, "largest_shares": {"Ge268": 0.57, "O207": 0.09, "O243": 0.09}}], "included_correction_for_periodic_images_eV": 0.03, "near_atoms_angstrom": {"O243": [0.83, -1.6, 0.82], "O239": [-1.98, 0.35, -0.23], "O212": [0.07, 1.46, 1.56], "O216": [1.5, -0.39, -1.66], "Ge268": [1.27, -1.95, -0.88], "Si164": [2.1, 0.99, -1.02], "O234": [2.41, 0.66, 0.53], "Hf5": [-1.8, 1.07, 1.66], "O134": [1.07, 2.21, -1.26], "O128": [-1.55, -0.83, 2.44], "Hf3": [2.7, -1.09, 1.77], "Hf9": [-0.5, -2.57, 2.2], "Hf8": [1.84, 2.15, 2.14], "Si159": [-3.49, 0.69, -0.67], "O195": [-1.2, -2.1, -2.92], "O207": [2.93, -2.5, -0.36], "O251": [-2.35, 3.02, 0.7]}}, "change of HSE06's formation energy in a cell of twice the area, eV": 0.04, "higher_forms_without_the_electronic_search": {"r²SCAN": [{"eV_higher": 0.48, "net_spin_moment_mu_B": 1, "new_bonds_angstrom": {"O212–Ge268": 2.0, "O216–Ge268": 1.8, "O239–Ge268": 1.97, "O243–Ge268": 1.86}}]}}, {"charge": "−2", "formation_energy_eV": {"HSE06": 10.73, "HISS": 12.41, "r²SCAN": 9.11}, "in_HSE06": {"net_spin_moment_mu_B": 0, "atoms": [{"atom": "Ge268", "bonds_angstrom": {"O216": 1.846, "O243": 1.961, "O207": 2.018}, "bond_angles_degrees": [79.1, 95.8, 96.2], "iao_charge": 0.83}], "new_bonds_angstrom": {"O207–Ge268": 2.02, "O216–Ge268": 1.85, "O243–Ge268": 1.96}, "largest_move_of_a_host_atom_angstrom": {"within 5 Å": 1.14, "beyond": 0.63}, "localised_orbitals": [{"eV": 2.17, "spin": "both", "filling": 1.0, "share_on_the_near_atoms": 0.94, "largest_shares": {"Ge268": 0.54, "O243": 0.11, "O207": 0.1, "O216": 0.08}}], "included_correction_for_periodic_images_eV": 0.23, "near_atoms_angstrom": {"O243": [0.81, -1.65, 0.82], "O239": [-1.98, 0.34, -0.23], "O212": [0.07, 1.46, 1.56], "O216": [1.52, -0.41, -1.63], "Si164": [2.08, 0.97, -1.03], "O234": [2.42, 0.7, 0.54], "Ge268": [1.17, -2.12, -1.05], "Hf5": [-1.79, 1.05, 1.65], "O134": [1.07, 2.21, -1.27], "O128": [-1.56, -0.85, 2.43], "Hf3": [2.68, -1.15, 1.63], "Hf9": [-0.46, -2.57, 2.15], "Hf8": [1.86, 2.12, 2.12], "Si159": [-3.49, 0.67, -0.69], "O195": [-1.28, -2.06, -2.95], "O207": [2.98, -2.43, -0.22], "O251": [-2.37, 3.0, 0.7]}}, "change of HSE06's formation energy in a cell of twice the area, eV": 0.03, "higher_forms_without_the_electronic_search": {"r²SCAN": [{"eV_higher": 0.49, "net_spin_moment_mu_B": 0, "new_bonds_angstrom": {"O216–Ge268": 1.83, "O239–Ge268": 2.24, "O243–Ge268": 1.91}}]}}], "to_add_to_HSE06's_formation_energies_eV": {"with Si from amorphous SiO₂ that is in equilibrium with the element O": -8.58}, "charges_tried_and_not_held": {"r²SCAN": {"+2": "the charge or a change of bonds went elsewhere in the stack", "+1": "a hole lay in the stack's own filled states, wholly or in part"}}, "agreement_of_the_functionals": {"formation_energies_of_one_sign": "3 of 3"}, "run_times": ["r²SCAN relaxation in our DFT code (267 atoms): 128 s on 16 vCPUs (AMD EPYC).", "search of the defect's forms with the learned potential PET-MAD, 2 runs (267 atoms): 185 to 224 s each on 16 vCPUs (AMD EPYC).", "r²SCAN single point with a search for lower states in our DFT code (267 atoms): 174 s on 32 vCPUs (AMD EPYC).", "r²SCAN rough single points on the proposed forms in our DFT code (267 atoms): 234 s on 16 vCPUs (Intel Xeon 6975P-C).", "r²SCAN relaxation in our DFT code, 14 runs (267 atoms): 14 to 34 s each on one H100.", "relaxations with a learned potential, and not DFT, 6 runs (267 atoms): 6 to 13 s each on one shared H100.", "r²SCAN single point with a search for lower states in our DFT code, 3 runs (267 atoms): 19 to 27 s each on one H100.", "HSE06 relaxation in our DFT code (267 atoms): 445 s on 32 vCPUs (AMD EPYC).", "HSE06 single point with a search for lower states in our DFT code (267 atoms): 61 s on one H200.", "HSE06 relaxation in our DFT code, 7 runs (267 to 534 atoms): 23 to 168 s each on one H100.", "HSE06 single point with a search for lower states in our DFT code, 6 runs (267 atoms): 66 to 281 s each on one H100.", "HISS single point with a search for lower states in our DFT code, 3 runs (267 atoms): 82 to 103 s each on one H100.", "HISS single point with a search for lower states in our DFT code (267 atoms): 89 s on one H200.", "TASK single point with a search for lower states in our DFT code, 3 runs (267 atoms): 22 to 27 s each on one H100.", "TASK single point with a search for lower states in our DFT code (267 atoms): 20 s on one H200."]}